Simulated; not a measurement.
{"defect": "a vacancy of O", "passivant": "NH", "place": "0.3 Å into the orthorhombic HfO₂ from interface 1, orthorhombic HfO₂(100) under amorphous SiO₂", "stack": "orthorhombic HfO₂(100) on amorphous SiO₂", "series": ["the passivants of one O vacancy (at O233, a vacancy of O) in a stack of orthorhombic HfO₂(100) on amorphous SiO₂, by the passivant", "NH, at the vacancy that O233 leaves in a stack of orthorhombic HfO₂(100) on amorphous SiO₂, and in stacks of the same bonding, by the share of Zr among Hf and Zr"], "model": "The clean cell has 261 atoms and is 11.3 × 11.3 Å in the plane. It repeats 13 Å of orthorhombic HfO₂ and 13 Å of amorphous SiO₂, with no vacuum. The periodic stack has 13 Å of orthorhombic HfO₂(100), at its own lattice, and 13 Å of amorphous SiO₂, with two abrupt interfaces and no hydrogen. The crystal's longest axis is normal to the interfaces, so it is polarised along them, and not across them. The glass was melted and quenched between the crystal's faces, with springs to keep the crystal whole, on the learned potential NEP89, and then annealed on the learned potential PET-MAD, while a restraint kept the layers from polarising along the normal. This one was chosen from 8 that r²SCAN relaxed, by their energies, gaps, built-in fields and odd coordinations. r²SCAN aged it by keeping whichever of 210 local disturbances lowered it, and relaxed its atoms and its period. It is one model of many possible local structures.", "method": "Plane-wave PAW DFT in our DFT code, with waves that fade out about a cutoff of 510 eV and end at 561, the one k-point (¼, ¼, ¼) and 0.01 eV of Gaussian smearing. The meta-GGA r²SCAN and the screened hybrid HSE06 each relaxed all the atoms, at a fixed lattice. The learned potential PET-MAD, which knows no charge, relaxed 42 starts of the bare defect and 88 with the passivant, and proposed their forms. Rough neutral single points, and then the relaxed states' orbitals, suggested which charges could be stable with the Fermi level between about -0.6 and 6.9 eV on HSE06's scale below. No charge past ±4 was tried, nor past ±2 in a cell that differs from the clean one only by an O atom or an added H. This case is an exception, as its search went on to +6. r²SCAN relaxed the likeliest forms, and any that were built by rule, with the charge +2, +1, 0, −1 or −2 when bare and +6, +5, +4, +3, +2, +1 or 0 with the passivant. In each charge that the bare defect or the passivated one held, it also relaxed any new form among the lowest two that another learned potential found from those forms and 32 or more distortions. For the bare and the passivated defect that search had two rounds, whose starts and forms are counted together, repeats included. The second had more and other distortions, and handed up to twice as many forms to r²SCAN. There were also starts with the guest bonded to nearby O atoms, as nitrite, sulfite or selenite, and with any H of its own as a proton beside it. In the end each charge's Gaussian was moved across the layers from the defect's centre, by its fitted dipole over that charge and by 4 Å at most. The dipole was fitted again there, and that correction is the one used unless it gave a lower energy. The forms were then ranked again. HSE06 relaxed the lowest of them, and further starts. Each charge's lowest state was then solved again with a free spin and a search for lower electronic states. A charge counts only if it stays at the defect, and its periodic images are removed by this study's own solution of Komsa and Pasquarello's model for layered dielectrics. The single points are only of the charges that HSE06 holds. So small a cell can't show a shallow level. A layer's band edges are calculated apart, in the same functional on a k-mesh, and lined up by the potential at its inner atoms. They are the bulk material's, and lack a thin layer's confinement, though a monolayer's are those of the lone sheet. A crystal's have r²SCAN's shift from spin–orbit coupling, which nothing else has, and a glass's lie in the tails of its bands. No energy has vibrations or temperature.", "known_errors": "Against 10 measured activation energies of H₂'s reaction with dangling bonds and of the H's loss, with zero-point terms, HSE06 was 0.35 eV off on average (16% of their size). That missed our marks, but beat predicting no change between like cases. The others' mean misses were: HISS 0.36 eV (17%), r²SCAN 0.39 eV (18%). At the Si and Ge of a channel, its barriers counted from H₂ in the gas were on average 0.33 eV too low (21%), and its energies to free an H atom 0.48 eV too high (18%). Some of the measured barriers count from H₂ dissolved in the oxide, which could move that first error by 0.1 eV (6%) either way. Those are all in Si, SiGe, SiC or SiO₂, and no other material's, passivant's or step's energy was checked. r²SCAN's anharmonic X–H stretches were on average 2.6% from 12 measured ones, some of them on free surfaces. That failed our check, as it did no better between like cases than predicting no change. Against 10 measured levels of dangling bonds at Si and SiC under SiO₂, HSE06 was 0.58 eV off on average (28% of the gap). That failed our check, as it did no better between like cases than predicting no change. On Si its +1/0 levels were on average 0.31 eV too low (28%), and its 0/−1 levels 0.13 eV too high (12%). On SiC those of a C adatom over a second-layer C, which may not be the measured centre, were 2.01 eV too high (62%). Against 46 measured levels of main-group defects in bulk crystals, placed in the middle of such stacks' channels, HSE06 gave a value for 43, and was 0.13 eV off on average (7% of the gap). That missed our marks, but beat predicting no change between like cases. Against 24 measured levels of transition metals placed likewise, HSE06 was 0.18 eV off on average (13% of the gap). That passed our check. Against 9 measured levels in insulators, which are less surely assigned, HSE06 gave a value for 7, and was 0.54 eV off on average (8% of the insulator's calculated gap), mostly too low. That missed our marks, but beat predicting no change between like cases. Against 36 measured valence offsets at insulators, HSE06 was 0.73 eV off on average (36% of their size), mostly too low. That missed our marks, but beat predicting no change between like cases. HSE06's isotropic hyperfine couplings were a median of 22% from 9 measured ones. That missed our marks, but beat predicting no change between like cases. This stack's HSE06 barrier for holes from orthorhombic HfO₂ into amorphous SiO₂, as a mean over its interfaces, is 0.52 eV (52%) under the median of 2 laboratories' measurements. A 4×4 k-mesh moved r²SCAN's formation energies of seven defects by up to 0.03 eV (about 1%) in a stack on Si that is 12 Å wide, and a Si vacancy's by 0.18 eV (about 5%) in one of 11 Å. The search for forms had one round unless the method says two, and it can miss a lower one, above all in a glass. After one round, a harder search put some charge over 0.1 eV lower in r²SCAN in 18 of 70 random defects, by 0.55 eV on average (19% of those formation energies) and up to 1.3. After two, a third round did so in 8 of 50 others, by 0.47 eV on average (23% of those formation energies) and up to 1.0. A state with fewer than two unpaired electrons had our DFT code's light search for lower electronic states, and its standard one lowered none of 180 such states. In 139 defects, VASP's r²SCAN levels on the same structures differed by 0.02 eV on average (0.8% of the first layer's HSE06 gap). In 73 cases drawn at random, a wider search from another seed found a passivated form over 0.1 eV lower in r²SCAN for 21, by up to 3.44 eV (74% of its binding energy). In 69 cases, VASP's r²SCAN binding energy on the same structures differed by 0.03 eV on average (0.5%).", "notes": ["In HSE06's charge +6 the group has come apart, as H263 has left it.", "In HSE06's charge +6 the passivant has left the vacancy's neighbours, and bonds only to O225. The vacancy has itself moved or spread, so that charge's energies and levels include a rearrangement, which the bare defect's may lack. ", "In HSE06's charge +5 the group has come apart, as H263 has left it.", "In HSE06's charge +5 the passivant has left the vacancy's neighbours, and bonds only to O225. The vacancy has itself moved or spread, so that charge's energies and levels include a rearrangement, which the bare defect's may lack. ", "In HSE06's charge +4 the group has come apart, as H263 has left it.", "Bare: In HSE06 these atoms have left their sites in the clean stack, by up to 1.6 Å: in charge +1, Si169. The energies and levels of such a charge include that rearrangement.", "With the passivant: In HSE06 these atoms have left their sites in the clean stack, by up to 3.0 Å: in charge +6 and +5, O225 and O243; in charge +4, +3 and +2, O225. The energies and levels of such a charge include that rearrangement.", "With the passivant: In charge +6 the atoms ended in different forms in HSE06 and r²SCAN, so part of their difference is one of structure.", "With the passivant: The defect may have further levels in its own layer's wider gap, since a charge whose orbital lies in the bands of orthorhombic HfO₂ can't be kept on it here.", "With the passivant: In charge +6 it lies 2.3 Å into the amorphous SiO₂ from interface 1, orthorhombic HfO₂(100) under amorphous SiO₂.", "With the passivant: In charge +5 it lies 1.8 Å into the amorphous SiO₂ from interface 1, orthorhombic HfO₂(100) under amorphous SiO₂.", "With the passivant: In charge +4 it lies 1.2 Å into the amorphous SiO₂ from interface 1, orthorhombic HfO₂(100) under amorphous SiO₂.", "With the passivant: In charge +3 it lies 0.8 Å into the amorphous SiO₂ from interface 1, orthorhombic HfO₂(100) under amorphous SiO₂."], "conventions": "Edges, levels and orbitals count from each functional's own valence edge of orthorhombic HfO₂, where that layer comes nearest to the bare defect. A built-in field makes that edge vary with depth, which moves any energy that changes the charge. A binding energy is what it takes to remove the passivant, and a reaction energy is negative where passivation gives energy off. An energy at an edge or at mid-gap has the Fermi level there in orthorhombic HfO₂, and each defect in its lowest held charge. Atoms keep their numbers in the clean stack, added ones follow those, and z runs across the layers. Each near atom is at its periodic image nearest the defect, so a bond may cross the cell's edge. An IAO charge is an atom's charge in our DFT code's intrinsic atomic orbitals.", "band_edges_eV": {"HSE06": {"orthorhombic HfO₂": {"valence": 0.0, "conduction": 6.03}, "amorphous SiO₂": {"valence": -0.56, "conduction": 6.91}}, "HISS": {"orthorhombic HfO₂": {"valence": 0.0, "conduction": 6.91}, "amorphous SiO₂": {"valence": -0.6, "conduction": 7.94}}, "TASK": {"orthorhombic HfO₂": {"valence": 0.0, "conduction": 5.81}, "amorphous SiO₂": {"valence": -0.56, "conduction": 7.94}}, "r²SCAN": {"orthorhombic HfO₂": {"valence": 0.0, "conduction": 4.89}, "amorphous SiO₂": {"valence": -0.49, "conduction": 5.87}}, "G₀W₀ from HSE06, in the bulk crystal, on HSE06's scale, with no like correction to the defect's levels": {"known_error": "G₀W₀'s edges aren't shown to be better than the hybrids'. It has no vertex terms or vibrations, its gap of Si is 1.41 eV, or 26% over the 1.12 measured at room temperature, and a start from r²SCAN made seven crystals' gaps 6 to 15% narrower.", "orthorhombic HfO₂": {"valence": -0.82, "conduction": 6.08}}}, "binding_energy_eV": {"against a free NH radical": {"with both in charge +2": {"HSE06": 2.08, "HISS": 2.13, "r²SCAN": 2.17}, "with both in charge +1": {"HSE06": 4.52, "HISS": 4.54, "r²SCAN": 4.68}, "with both in charge 0": {"HSE06": 6.24, "HISS": 6.49, "r²SCAN": 6.38}, "at the valence edge": {"HSE06": 7.84, "HISS": 9.68, "r²SCAN": 5.03}, "at mid-gap": {"HSE06": 4.74, "HISS": 4.51, "r²SCAN": 5.38}, "at the conduction edge": {"HSE06": 4.35, "HISS": 4.29, "r²SCAN": 5.13}}}, "reaction_energy_at_mid-gap_eV": {"exchanging atoms with N₂ molecules and H₂ molecules": {"HSE06": -1.27, "HISS": -1.2, "r²SCAN": -1.92}}, "effect on the gap of orthorhombic HfO₂": {"bare, it has a deep level in the gap; with the passivant, it has a deep level in the gap, but in charge +6 and +5 the passivant has left the vacancy, though the search didn't reach charge +8, which may be lower": ["HSE06", "HISS", "TASK", "r²SCAN"]}, "lowest_held_charges_as_the_Fermi_level_rises_through_that_gap": {"bare": {"HSE06": ["+2", "0", "−1", "−2"], "HISS": ["+2", "0", "−1", "−2"], "TASK": ["+2", "0", "−2"], "r²SCAN": ["+2", "0", "−1", "−2"]}, "passivated": {"HSE06": ["+6", "+5", "+4", "0"], "HISS": ["+6", "+5", "+4", "0"], "TASK": ["+6", "+5", "0"], "r²SCAN": ["+6", "+5", "+4", "0"]}}, "charge_transition_levels_eV": {"bare": {"+2/+1, which are never the lowest together in HSE06": {"HSE06": 4.67, "HISS": 5.33, "TASK": 4.37, "r²SCAN": 3.72}, "+2/0": {"HSE06": 3.76, "HISS": 4.45, "TASK": 3.37, "r²SCAN": 2.94}, "+1/0, which are never the lowest together in HSE06": {"HSE06": 2.85, "HISS": 3.57, "TASK": 2.37, "r²SCAN": 2.16}, "0/−1": {"HSE06": 5.05, "HISS": 5.74, "TASK": 4.66, "r²SCAN": 4.18}, "−1/−2": {"HSE06": 5.13, "HISS": 5.87, "TASK": 4.61, "r²SCAN": 4.34}}, "passivated": {"+6/+5": {"HSE06": 0.51, "HISS": 0.7, "TASK": 0.12, "r²SCAN": 0.04}, "+5/+4": {"HSE06": 1.67, "HISS": 2.05, "TASK": 1.24, "r²SCAN": 0.83}, "+4/+3, which are never the lowest together in HSE06": {"HSE06": 1.77, "HISS": 2.37, "TASK": 1.6}, "+4/0": {"HSE06": 1.74, "HISS": 2.34, "TASK": 1.1, "r²SCAN": 0.92}, "+3/+2, which are never the lowest together in HSE06": {"HSE06": 1.81, "HISS": 2.43, "TASK": 1.32, "r²SCAN": 1.07}, "+2/+1, which are never the lowest together in HSE06": {"HSE06": 2.24, "HISS": 2.92, "TASK": 1.18, "r²SCAN": 1.2}, "+1/0, which are never the lowest together in HSE06": {"HSE06": 1.14, "HISS": 1.62, "TASK": 0.31, "r²SCAN": 0.47}}}, "agreement_of_the_functionals": {"spread_of_the_binding_energy_at_mid-gap": "0.87 eV, or 18% of HSE06's binding energy", "all_give_the_reaction_with_the_elements_one_sign": true}, "bare_at_mid-gap_in_HSE06": [{"charge": "+2", "net_spin_moment_mu_B": 0, "atoms": [{"atom": "Si169", "bonds_angstrom": {"O254": 1.568, "O214": 1.615, "O135": 1.621, "O242": 1.695}, "bond_angles_degrees": [99.1, 102.6, 103.3, 109.1, 110.6, 128.2], "iao_charge": 1.76, "iao_charge_in_the_clean_stack": 1.78}, {"atom": "Hf46", "bonds_angstrom": {"O243": 1.918, "O121": 2.0, "O225": 2.026, "O117": 2.029, "O98": 2.252, "O103": 2.535}, "iao_charge": 1.54, "iao_charge_in_the_clean_stack": 1.56}, {"atom": "Hf44", "bonds_angstrom": {"O97": 1.979, "O250": 1.992, "O126": 2.047, "O103": 2.096, "O119": 2.212, "O242": 2.496}, "iao_charge": 1.6, "iao_charge_in_the_clean_stack": 1.58}, {"atom": "Hf45", "bonds_angstrom": {"O137": 1.911, "O127": 2.049, "O100": 2.062, "O134": 2.096, "O117": 2.1, "O101": 2.214}, "iao_charge": 1.51, "iao_charge_in_the_clean_stack": 1.51}, {"atom": "O225", "bonds_angstrom": {"Si177": 1.637, "Hf46": 2.026}, "bond_angles_degrees": [120.9], "iao_charge": -0.87, "iao_charge_in_the_clean_stack": -0.85}, {"atom": "Hf50", "bonds_angstrom": {"O127": 1.945, "O119": 1.994, "O196": 2.023, "O105": 2.094, "O214": 2.165, "O242": 2.645, "O92": 2.703}, "iao_charge": 1.58, "iao_charge_in_the_clean_stack": 1.58}, {"atom": "O135", "bonds_angstrom": {"Si169": 1.621, "Si159": 1.664}, "bond_angles_degrees": [124.4], "iao_charge": -0.9, "iao_charge_in_the_clean_stack": -0.88}], "distances_across_the_defect_angstrom": {"Si169–Hf44": 3.73, "Hf46–Hf44": 4.01, "Si169–Hf46": 4.52}, "new_bonds_angstrom": {"Hf50–O92": 2.7, "O135–Si169": 1.62}, "broken_bonds_angstrom": {"Hf45–O225": 2.94, "Hf50–O135": 2.98}, "largest_move_of_a_host_atom_angstrom": {"within 5 Å": 1.04, "beyond": 0.33}, "localised_orbitals": [{"eV": 5.7, "spin": "both", "filling": 0.0, "share_on_the_near_atoms": 0.44, "largest_shares": {"Hf44": 0.19, "Hf46": 0.06, "O103": 0.04, "Hf39": 0.04}}], "included_correction_for_periodic_images_eV": 0.15}], "passivated_in_HSE06": [{"charge": "+6", "net_spin_moment_mu_B": 0, "atoms": [{"atom": "N262", "bonds_angstrom": {"O225": 1.083}, "iao_charge": 0.47}, {"atom": "H263", "bonds_angstrom": {"O229": 0.966}, "iao_charge": 0.44}, {"atom": "Hf42", "bonds_angstrom": {"O106": 2.014, "O130": 2.094, "O118": 2.12, "O98": 2.166, "O197": 2.299, "O132": 2.333, "O199": 2.406}, "iao_charge": 1.66, "iao_charge_in_the_clean_stack": 1.59}, {"atom": "O243", "bonds_angstrom": {"Si177": 1.627, "Hf46": 1.974}, "bond_angles_degrees": [142.0], "iao_charge": -0.83, "iao_charge_in_the_clean_stack": -0.71}, {"atom": "Hf45", "bonds_angstrom": {"O137": 1.951, "O127": 1.982, "O100": 2.035, "O117": 2.088, "O134": 2.149, "O101": 2.228}, "iao_charge": 1.55, "iao_charge_in_the_clean_stack": 1.51}, {"atom": "O225", "bonds_angstrom": {"N262": 1.083}, "iao_charge": 0.12, "iao_charge_in_the_clean_stack": -0.85}, {"atom": "Hf46", "bonds_angstrom": {"O121": 1.962, "O243": 1.974, "O117": 2.036, "O98": 2.063, "O103": 2.089, "O83": 2.79}, "iao_charge": 1.56, "iao_charge_in_the_clean_stack": 1.56}, {"atom": "Hf49", "bonds_angstrom": {"O137": 1.931, "O126": 2.042, "O115": 2.043, "O132": 2.086, "O205": 2.266, "O106": 2.373}, "iao_charge": 1.6, "iao_charge_in_the_clean_stack": 1.63}], "new_bonds_angstrom": {"Hf31–O130": 2.55, "Hf42–O199": 2.41, "Hf46–O83": 2.79, "Hf48–O250": 2.35, "Hf49–O106": 2.37, "Hf50–O92": 2.39, "O135–Si169": 1.6, "Si154–O240": 1.74, "Si177–O243": 1.63, "O225–N262": 1.08, "O229–H263": 0.97}, "broken_bonds_angstrom": {"Hf42–O243": 3.68, "Hf45–O225": 4.2, "Hf46–O225": 3.68, "Hf49–O229": 3.2, "Hf50–O135": 3.32, "Si154–O242": 3.53, "Si177–O225": 3.52}, "largest_move_of_a_host_atom_angstrom": {"within 5 Å": 2.55, "beyond": 0.61}, "localised_orbitals": [{"eV": 1.17, "spin": "both", "filling": 0.0, "share_on_the_near_atoms": 0.97, "largest_shares": {"N262": 0.53, "O225": 0.31}}, {"eV": 1.51, "spin": "both", "filling": 0.0, "share_on_the_near_atoms": 0.98, "largest_shares": {"N262": 0.53, "O225": 0.3}}], "included_correction_for_periodic_images_eV": 2.33}, {"charge": "+5", "net_spin_moment_mu_B": 1, "atoms": [{"atom": "N262", "bonds_angstrom": {"O225": 1.143}, "iao_charge": 0.17}, {"atom": "H263", "bonds_angstrom": {"O229": 0.964}, "iao_charge": 0.43}, {"atom": "O225", "bonds_angstrom": {"N262": 1.143, "Hf44": 2.475}, "bond_angles_degrees": [117.7], "iao_charge": -0.09, "iao_charge_in_the_clean_stack": -0.85}, {"atom": "Hf42", "bonds_angstrom": {"O106": 1.995, "O118": 2.066, "O130": 2.067, "O98": 2.155, "O197": 2.245, "O132": 2.246}, "iao_charge": 1.63, "iao_charge_in_the_clean_stack": 1.59}, {"atom": "O243", "bonds_angstrom": {"Si177": 1.627, "Hf46": 1.95}, "bond_angles_degrees": [141.7], "iao_charge": -0.82, "iao_charge_in_the_clean_stack": -0.71}, {"atom": "Hf45", "bonds_angstrom": {"O137": 1.932, "O127": 1.98, "O100": 2.053, "O117": 2.101, "O134": 2.136, "O101": 2.212}, "iao_charge": 1.54, "iao_charge_in_the_clean_stack": 1.51}, {"atom": "Hf46", "bonds_angstrom": {"O243": 1.95, "O121": 1.954, "O117": 2.024, "O103": 2.093, "O98": 2.101}, "iao_charge": 1.56, "iao_charge_in_the_clean_stack": 1.56}, {"atom": "Hf50", "bonds_angstrom": {"O119": 1.986, "O127": 1.986, "O196": 2.098, "O105": 2.163, "O214": 2.177, "O242": 2.259, "O92": 2.428}, "iao_charge": 1.6, "iao_charge_in_the_clean_stack": 1.58}], "new_bonds_angstrom": {"Hf44–O225": 2.47, "Hf48–O250": 2.33, "Hf50–O92": 2.43, "O135–Si169": 1.6, "Si154–O240": 1.73, "Si177–O243": 1.63, "O225–N262": 1.14, "O229–H263": 0.96}, "broken_bonds_angstrom": {"Hf42–O243": 3.6, "Hf45–O225": 4.24, "Hf46–O225": 3.44, "Hf50–O135": 3.29, "Si154–O242": 3.5, "Si177–O225": 3.62}, "largest_move_of_a_host_atom_angstrom": {"within 5 Å": 2.55, "beyond": 0.57}, "hirshfeld_spins": {"N262": 0.61, "O225": 0.28}, "hyperfine_couplings_MHz": [{"atom": "O225", "isotope": "O-17", "isotropic": -22.3, "principal_values": [-132.2, 26.3, 39.1]}, {"atom": "N262", "isotope": "N-14", "isotropic": 20.3, "principal_values": [-22.6, -19.0, 102.7]}, {"atom": "Hf44", "isotope": "Hf-177", "isotropic": 17.6, "principal_values": [14.7, 15.0, 22.9]}, {"atom": "O235", "isotope": "O-17", "isotropic": -10.8, "principal_values": [-16.1, -8.2, -8.0]}], "localised_orbitals": [{"eV": -0.13, "spin": "up", "filling": 1.0, "share_on_the_near_atoms": 0.94, "largest_shares": {"N262": 0.53, "O225": 0.32}}, {"eV": 2.96, "spin": "up", "filling": 0.0, "share_on_the_near_atoms": 0.98, "largest_shares": {"N262": 0.56, "O225": 0.32}}, {"eV": 3.4, "spin": "down", "filling": 0.0, "share_on_the_near_atoms": 0.97, "largest_shares": {"N262": 0.57, "O225": 0.31}}, {"eV": 3.95, "spin": "down", "filling": 0.0, "share_on_the_near_atoms": 0.9, "largest_shares": {"N262": 0.54, "O225": 0.24}}], "included_correction_for_periodic_images_eV": 1.44}, {"charge": "+4", "net_spin_moment_mu_B": 2, "atoms": [{"atom": "N262", "bonds_angstrom": {"O225": 1.234, "Hf44": 2.294}, "bond_angles_degrees": [110.6], "iao_charge": -0.08}, {"atom": "H263", "bonds_angstrom": {"O229": 0.963}, "iao_charge": 0.42}, {"atom": "O225", "bonds_angstrom": {"N262": 1.234, "Hf46": 2.09}, "bond_angles_degrees": [142.4], "iao_charge": -0.29, "iao_charge_in_the_clean_stack": -0.85}, {"atom": "Hf45", "bonds_angstrom": {"O137": 1.932, "O127": 1.978, "O100": 2.056, "O117": 2.084, "O134": 2.124, "O101": 2.223}, "iao_charge": 1.54, "iao_charge_in_the_clean_stack": 1.51}, {"atom": "Hf50", "bonds_angstrom": {"O119": 1.98, "O127": 1.981, "O196": 2.109, "O105": 2.164, "O214": 2.176, "O242": 2.208, "O92": 2.446}, "iao_charge": 1.58, "iao_charge_in_the_clean_stack": 1.58}, {"atom": "O135", "bonds_angstrom": {"Si169": 1.604, "Si159": 1.618}, "bond_angles_degrees": [131.2], "iao_charge": -0.9, "iao_charge_in_the_clean_stack": -0.88}, {"atom": "Si154", "bonds_angstrom": {"O145": 1.564, "O237": 1.596, "O141": 1.662, "O240": 1.747}, "bond_angles_degrees": [85.3, 109.2, 112.4, 114.8, 115.5, 116.1], "iao_charge": 1.79, "iao_charge_in_the_clean_stack": 1.77}, {"atom": "O242", "bonds_angstrom": {"Si169": 1.64, "Hf44": 2.129, "Hf50": 2.208}, "bond_angles_degrees": [92.2, 104.3, 144.6], "iao_charge": -0.84, "iao_charge_in_the_clean_stack": -0.87}], "new_bonds_angstrom": {"Hf44–N262": 2.29, "Hf48–O250": 2.33, "Hf50–O92": 2.45, "O135–Si169": 1.6, "Si154–O240": 1.75, "Si177–O243": 1.66, "O225–N262": 1.23, "O229–H263": 0.96}, "broken_bonds_angstrom": {"Hf45–O225": 3.72, "Hf50–O135": 3.26, "Si154–O242": 3.4, "Si177–O225": 2.97}, "largest_move_of_a_host_atom_angstrom": {"within 5 Å": 1.68, "beyond": 0.39}, "hirshfeld_spins": {"N262": 1.19, "O225": 0.49}, "hyperfine_couplings_MHz": [{"atom": "O225", "isotope": "O-17", "isotropic": -28.7, "principal_values": [-57.7, -41.4, 13.0]}, {"atom": "N262", "isotope": "N-14", "isotropic": 32.4, "principal_values": [-6.0, 47.5, 55.6]}, {"atom": "Hf44", "isotope": "Hf-177", "isotropic": 35.2, "principal_values": [30.5, 31.0, 44.3]}, {"atom": "Hf46", "isotope": "Hf-177", "isotropic": 21.0, "principal_values": [18.3, 21.3, 23.4]}], "localised_orbitals": [{"eV": 0.07, "spin": "up", "filling": 1.0, "largest_shares": {"N262": 0.48, "O225": 0.32}}, {"eV": 0.56, "spin": "up", "filling": 1.0, "share_on_the_near_atoms": 0.95, "largest_shares": {"N262": 0.53, "O225": 0.31}}, {"eV": 4.01, "spin": "down", "filling": 0.0, "largest_shares": {"N262": 0.5, "O225": 0.22, "Hf44": 0.1}}, {"eV": 4.55, "spin": "down", "filling": 0.0, "share_on_the_near_atoms": 0.83, "largest_shares": {"N262": 0.44, "O225": 0.15, "Hf46": 0.12}}], "included_correction_for_periodic_images_eV": 0.99}, {"charge": "+3", "net_spin_moment_mu_B": 1, "atoms": [{"atom": "N262", "bonds_angstrom": {"H263": 1.022, "O225": 1.295, "Hf44": 2.223}, "bond_angles_degrees": [108.7, 122.1, 129.2], "iao_charge": -0.23}, {"atom": "H263", "bonds_angstrom": {"N262": 1.022}, "iao_charge": 0.32}, {"atom": "O225", "bonds_angstrom": {"N262": 1.295, "Hf46": 2.047}, "bond_angles_degrees": [127.5], "iao_charge": -0.38, "iao_charge_in_the_clean_stack": -0.85}, {"atom": "Hf45", "bonds_angstrom": {"O137": 1.901, "O127": 2.031, "O100": 2.066, "O117": 2.083, "O134": 2.112, "O101": 2.213}, "iao_charge": 1.52, "iao_charge_in_the_clean_stack": 1.51}, {"atom": "Si177", "bonds_angstrom": {"O232": 1.59, "O244": 1.649, "O134": 1.653, "O243": 1.665}, "bond_angles_degrees": [94.9, 98.8, 107.9, 110.6, 121.8, 123.2], "iao_charge": 1.78, "iao_charge_in_the_clean_stack": 1.78}], "new_bonds_angstrom": {"Hf44–N262": 2.22, "Hf48–O250": 2.58, "O135–Si169": 1.63, "Si177–O243": 1.67, "O225–N262": 1.29, "N262–H263": 1.02}, "broken_bonds_angstrom": {"Hf45–O225": 4.11, "Si177–O225": 2.99}, "largest_move_of_a_host_atom_angstrom": {"within 5 Å": 1.92, "beyond": 0.41}, "hirshfeld_spins": {"N262": 0.56, "O225": 0.28}, "hyperfine_couplings_MHz": [{"atom": "O225", "isotope": "O-17", "isotropic": -26.1, "principal_values": [-124.5, 21.8, 24.3]}, {"atom": "N262", "isotope": "N-14", "isotropic": 30.6, "principal_values": [-6.0, -4.7, 102.6]}, {"atom": "H263", "isotope": "H-1", "isotropic": -51.6, "principal_values": [-92.0, -59.0, -3.8]}, {"atom": "O242", "isotope": "O-17", "isotropic": -15.8, "principal_values": [-22.8, -12.3, -12.2]}], "localised_orbitals": [{"eV": -0.59, "spin": "down", "filling": 1.0, "share_on_the_near_atoms": 0.7, "largest_shares": {"O225": 0.31, "N262": 0.17, "H263": 0.06}}, {"eV": 0.27, "spin": "up", "filling": 1.0, "share_on_the_near_atoms": 0.95, "largest_shares": {"N262": 0.44, "O225": 0.33}}, {"eV": 3.78, "spin": "down", "filling": 0.0, "largest_shares": {"N262": 0.44, "O225": 0.22}}], "included_correction_for_periodic_images_eV": 0.44}, {"charge": "+2", "net_spin_moment_mu_B": 0, "atoms": [{"atom": "N262", "bonds_angstrom": {"H263": 1.017, "O225": 1.445, "Hf44": 2.166, "Hf46": 2.243}, "bond_angles_degrees": [65.9, 78.6, 102.1, 108.9, 123.8, 132.8], "iao_charge": -0.49}, {"atom": "H263", "bonds_angstrom": {"N262": 1.017}, "iao_charge": 0.31}, {"atom": "Hf42", "bonds_angstrom": {"O106": 2.007, "O118": 2.09, "O130": 2.091, "O98": 2.158, "O132": 2.17, "O197": 2.242}, "iao_charge": 1.64, "iao_charge_in_the_clean_stack": 1.59}, {"atom": "O243", "bonds_angstrom": {"Si177": 1.632, "Hf46": 1.99}, "bond_angles_degrees": [131.4], "iao_charge": -0.84, "iao_charge_in_the_clean_stack": -0.71}, {"atom": "Hf45", "bonds_angstrom": {"O137": 1.907, "O127": 2.037, "O100": 2.051, "O117": 2.075, "O134": 2.117, "O101": 2.208}, "iao_charge": 1.51, "iao_charge_in_the_clean_stack": 1.51}, {"atom": "O225", "bonds_angstrom": {"N262": 1.445, "Si169": 1.901, "Hf46": 2.115}, "bond_angles_degrees": [75.5, 130.8, 150.5], "iao_charge": -0.49, "iao_charge_in_the_clean_stack": -0.85}, {"atom": "Si177", "bonds_angstrom": {"O232": 1.593, "O244": 1.628, "O243": 1.632, "O134": 1.649}, "bond_angles_degrees": [98.0, 101.4, 108.3, 111.1, 117.4, 120.7], "iao_charge": 1.78, "iao_charge_in_the_clean_stack": 1.78}], "new_bonds_angstrom": {"Hf44–N262": 2.17, "Hf46–N262": 2.24, "Hf48–O250": 2.8, "O135–Si169": 1.75, "Si169–O225": 1.9, "Si177–O243": 1.63, "O225–N262": 1.45, "N262–H263": 1.02}, "broken_bonds_angstrom": {"Hf42–O243": 3.09, "Hf45–O225": 4.93, "Si177–O225": 4.16}, "largest_move_of_a_host_atom_angstrom": {"within 5 Å": 3.02, "beyond": 0.31}, "localised_orbitals": [{"eV": -0.09, "spin": "both", "filling": 1.0, "share_on_the_near_atoms": 0.87, "largest_shares": {"N262": 0.41, "O225": 0.18}}], "included_correction_for_periodic_images_eV": 0.22}, {"charge": "+1", "net_spin_moment_mu_B": 1, "atoms": [{"atom": "N262", "bonds_angstrom": {"H263": 1.02, "Si169": 1.683, "Hf46": 2.175, "Hf44": 2.275}, "bond_angles_degrees": [98.3, 104.7, 105.1, 110.5, 110.6, 126.1], "iao_charge": -1.02}, {"atom": "H263", "bonds_angstrom": {"N262": 1.02}, "iao_charge": 0.33}, {"atom": "O137", "bonds_angstrom": {"Hf49": 2.059, "Hf45": 2.078}, "bond_angles_degrees": [123.4], "iao_charge": -0.55, "iao_charge_in_the_clean_stack": -0.74}, {"atom": "O229", "bonds_angstrom": {"Si176": 1.635, "Hf49": 2.105}, "bond_angles_degrees": [140.9], "iao_charge": -0.71, "iao_charge_in_the_clean_stack": -0.85}], "new_bonds_angstrom": {"Hf44–N262": 2.27, "Hf46–N262": 2.18, "Hf49–O106": 2.42, "Si169–N262": 1.68, "N262–H263": 1.02}, "largest_move_of_a_host_atom_angstrom": {"within 5 Å": 0.33, "beyond": 0.16}, "hirshfeld_spins": {"O137": 0.56, "O229": 0.36}, "hyperfine_couplings_MHz": [{"atom": "O137", "isotope": "O-17", "isotropic": -66.9, "principal_values": [-258.4, 28.5, 29.1]}, {"atom": "O229", "isotope": "O-17", "isotropic": -43.0, "principal_values": [-175.2, 22.6, 23.7]}, {"atom": "Hf45", "isotope": "Hf-177", "isotropic": -14.2, "principal_values": [-15.3, -14.7, -12.5]}, {"atom": "Si176", "isotope": "Si-29", "isotropic": 14.1, "principal_values": [12.6, 14.5, 15.2]}], "localised_orbitals": [{"eV": 2.58, "spin": "down", "filling": 0.0, "share_on_the_near_atoms": 0.35, "largest_shares": {"O137": 0.5, "O229": 0.34}}], "included_correction_for_periodic_images_eV": 0.05}, {"charge": "0", "net_spin_moment_mu_B": 0, "atoms": [{"atom": "N262", "bonds_angstrom": {"H263": 1.02, "Si169": 1.682, "Hf46": 2.198, "Hf44": 2.266}, "bond_angles_degrees": [98.6, 103.4, 103.9, 110.3, 111.5, 127.2], "iao_charge": -1.02}, {"atom": "H263", "bonds_angstrom": {"N262": 1.02}, "iao_charge": 0.33}], "new_bonds_angstrom": {"Hf44–N262": 2.27, "Hf46–N262": 2.2, "Si169–N262": 1.68, "N262–H263": 1.02}, "largest_move_of_a_host_atom_angstrom": {"within 5 Å": 0.21, "beyond": 0.06}, "included_correction_for_periodic_images_eV": 0.0, "near_atoms_angstrom": {"N262": [-0.13, 0.35, -0.35], "H263": [0.13, -0.35, 0.35], "Si169": [-0.13, 1.89, 0.34], "O225": [-0.82, -2.08, -0.21], "Hf46": [-1.77, -0.61, -1.46], "Hf44": [1.73, 0.55, -1.63], "O254": [-0.61, 1.83, 1.84], "O242": [1.48, 2.33, 0.12], "O235": [-0.06, -0.64, 2.84], "O103": [0.17, 0.21, -3.0], "O250": [3.03, 0.05, -0.18], "O126": [1.79, -1.48, -2.02], "O214": [-0.86, 2.93, -0.64], "Si162": [-0.65, 0.83, 3.1], "O229": [2.18, -2.43, 1.01], "O121": [-2.59, 1.18, -1.98], "Si177": [-1.46, -3.1, 0.88], "O141": [2.41, 1.37, 2.33], "O119": [1.16, 2.51, -2.52]}}], "hydrogen's_vibrations_in_r²SCAN": {"charge": "0", "stretches_with_only_that_bond's_atoms_moving_per_cm": [{"bond": "N262–H263", "length_angstrom": 1.022, "with_H": {"harmonic": 3412, "anharmonic_fundamental": 3260}, "with_D": {"harmonic": 2493, "anharmonic_fundamental": 2411}}]}, "higher_forms_with_the_passivant": {"charge +6": {"r²SCAN": [{"eV_higher": 0.17, "net_spin_moment_mu_B": 0, "new_bonds_angstrom": {"Hf31–O130": 2.53, "Hf42–O199": 2.4, "Hf46–O83": 2.8, "Hf48–O250": 2.36, "Hf49–O106": 2.38, "Hf50–O92": 2.42, "O135–Si169": 1.6, "Si154–O240": 1.74, "Si177–O243": 1.63, "O225–N262": 1.1, "O229–H263": 0.97}, "broken_bonds_angstrom": {"Hf42–O243": 3.66, "Hf45–O225": 4.19, "Hf46–O225": 3.63, "Hf49–O229": 3.13, "Hf50–O135": 3.31, "Si154–O242": 3.51, "Si177–O225": 3.53}}, {"eV_higher": 0.42, "net_spin_moment_mu_B": 0, "new_bonds_angstrom": {"Hf44–O225": 2.4, "Hf48–O250": 2.49, "O135–Si169": 1.62, "Si177–O243": 1.63, "Si186–O204": 1.73, "O225–N262": 1.22, "O229–H263": 0.97, "O235–N262": 1.32}, "broken_bonds_angstrom": {"Hf42–O243": 3.58, "Hf45–O225": 4.43, "Hf46–O225": 2.96, "Si177–O225": 3.64, "Si186–O235": 3.4}}, {"eV_higher": 0.47, "net_spin_moment_mu_B": 0, "new_bonds_angstrom": {"Hf44–O225": 2.79, "Hf46–O83": 2.75, "Hf48–O250": 2.77, "Hf50–O92": 2.53, "O135–Si169": 1.6, "Si177–O243": 1.64, "O225–N262": 1.1, "O229–H263": 0.97}, "broken_bonds_angstrom": {"Hf42–O243": 3.82, "Hf45–O225": 4.38, "Hf46–O225": 3.66, "Hf50–O135": 3.22, "Si177–O225": 3.54}}, {"eV_higher": 0.75, "net_spin_moment_mu_B": 0, "new_bonds_angstrom": {"Hf44–O225": 2.67, "Hf46–O83": 2.79, "Hf48–O250": 2.36, "Hf50–O92": 2.61, "O126–H263": 0.99, "O135–Si169": 1.62, "Si177–O243": 1.64, "O225–N262": 1.2, "O229–N262": 1.34}, "broken_bonds_angstrom": {"Hf42–O243": 3.69, "Hf45–O225": 4.04, "Hf46–O225": 3.61, "Hf50–O135": 3.05, "Si177–O225": 3.62}}]}, "charge +5": {"r²SCAN": [{"eV_higher": 0.16, "net_spin_moment_mu_B": 1, "new_bonds_angstrom": {"Hf31–O130": 2.42, "Hf42–O199": 2.45, "Hf44–N262": 2.42, "Hf48–O250": 2.29, "Hf49–O106": 2.5, "Hf50–O92": 2.46, "O135–Si169": 1.6, "Si154–O240": 1.74, "Si177–O243": 1.64, "O225–N262": 1.15, "O229–H263": 0.97}, "broken_bonds_angstrom": {"Hf42–O243": 2.93, "Hf45–O225": 3.82, "Hf50–O135": 3.28, "Si154–O242": 3.49, "Si177–O225": 3.01}}]}, "charge +4": {"HSE06": [{"eV_higher": 0.71, "net_spin_moment_mu_B": 0, "new_bonds_angstrom": {"Hf31–O130": 2.39, "Hf42–O199": 2.47, "Hf44–O225": 2.23, "Hf48–O250": 2.27, "Hf49–O106": 2.39, "Hf50–O92": 2.81, "O135–Si169": 1.63, "Si177–O243": 1.64, "O225–N262": 1.4, "O229–N262": 1.42, "N262–H263": 1.02}, "broken_bonds_angstrom": {"Hf45–O225": 3.82, "Hf50–O135": 2.95, "Si177–O225": 3.51}}], "r²SCAN": [{"eV_higher": 0.2, "net_spin_moment_mu_B": 0, "new_bonds_angstrom": {"Hf44–N262": 2.23, "Hf48–O250": 2.34, "Hf49–N262": 2.31, "Hf50–O92": 2.46, "O126–N262": 1.59, "O135–Si169": 1.61, "Si154–O240": 1.75, "Si177–O243": 1.63, "O225–N262": 1.35, "O229–H263": 0.96}, "broken_bonds_angstrom": {"Hf42–O243": 3.21, "Hf50–O135": 3.32, "Si154–O242": 3.45, "Si177–O225": 2.87}}, {"eV_higher": 0.63, "net_spin_moment_mu_B": 0, "new_bonds_angstrom": {"Hf44–N262": 2.35, "Hf48–O250": 2.5, "O135–Si169": 1.63, "Si177–O243": 1.65, "O225–N262": 1.22, "N262–H263": 1.04}, "broken_bonds_angstrom": {"Hf45–O225": 4.01, "Si177–O225": 2.98}}, {"eV_higher": 0.78, "net_spin_moment_mu_B": 0, "new_bonds_angstrom": {"Hf31–O130": 2.39, "Hf42–O199": 2.46, "Hf44–O225": 2.24, "Hf44–N262": 2.39, "Hf48–O250": 2.27, "Hf49–O106": 2.39, "O135–Si169": 1.63, "Si177–O243": 1.64, "O225–N262": 1.42, "O229–N262": 1.45, "N262–H263": 1.03}, "broken_bonds_angstrom": {"Hf45–O225": 3.84, "Hf50–O135": 2.91, "Si177–O225": 3.51}}, {"eV_higher": 0.94, "net_spin_moment_mu_B": 0, "new_bonds_angstrom": {"Hf44–N262": 2.21, "Hf48–O250": 2.42, "O135–Si169": 1.63, "Si177–O243": 1.66, "O225–N262": 1.23, "O229–H263": 1.03}, "broken_bonds_angstrom": {"Hf45–O225": 3.84, "Si177–O225": 2.95}}]}, "charge +3": {"HSE06": [{"eV_higher": 0.13, "net_spin_moment_mu_B": 1, "new_bonds_angstrom": {"Hf44–O225": 2.09, "Hf46–N262": 2.15, "Hf48–O250": 2.44, "O135–Si169": 1.63, "Si177–O243": 1.66, "O225–N262": 1.28, "N262–H263": 1.02}, "broken_bonds_angstrom": {"Hf45–O225": 4.57, "Hf46–O225": 3.09, "Si177–O225": 4.11}}], "r²SCAN": [{"eV_higher": 0.15, "net_spin_moment_mu_B": 1, "new_bonds_angstrom": {"Hf44–O225": 2.1, "Hf46–N262": 2.15, "Hf48–O250": 2.46, "O135–Si169": 1.64, "Si177–O243": 1.66, "O225–N262": 1.29, "N262–H263": 1.02}, "broken_bonds_angstrom": {"Hf45–O225": 4.55, "Hf46–O225": 3.1, "Si177–O225": 4.08}}, {"eV_higher": 0.87, "net_spin_moment_mu_B": 1, "new_bonds_angstrom": {"Hf44–N262": 2.12, "Hf46–N262": 2.22, "Hf50–O92": 2.76, "O103–N262": 1.4, "O135–Si169": 1.62, "O225–H263": 0.97}, "broken_bonds_angstrom": {"Hf45–O225": 3.27, "Hf50–O135": 3.03}}, {"eV_higher": 1.14, "net_spin_moment_mu_B": 1, "new_bonds_angstrom": {"Hf44–N262": 2.16, "Hf46–N262": 2.14, "O135–Si169": 1.64, "Si177–O243": 1.64, "O225–N262": 1.31, "O225–H263": 0.98}, "broken_bonds_angstrom": {"Hf42–O243": 3.3, "Hf45–O225": 4.2, "Hf46–O225": 3.03, "Si177–O225": 3.11}}, {"eV_higher": 1.25, "net_spin_moment_mu_B": 1, "new_bonds_angstrom": {"Hf44–O225": 2.2, "Hf44–N262": 2.16, "Hf48–O250": 2.23, "Hf50–O92": 2.62, "O135–Si169": 1.61, "Si154–O240": 1.76, "Si177–O243": 1.64, "O225–N262": 1.37, "O229–H263": 0.96}, "broken_bonds_angstrom": {"Hf45–O225": 3.93, "Hf50–O135": 3.21, "Si154–O242": 3.27, "Si177–O225": 3.43}}]}, "charge +2": {"HSE06": [{"eV_higher": 0.29, "net_spin_moment_mu_B": 0, "new_bonds_angstrom": {"Hf44–N262": 2.26, "Hf48–O250": 2.6, "O135–Si169": 1.85, "Si169–N262": 1.86, "Si177–O243": 1.67, "O225–N262": 1.39, "N262–H263": 1.02}, "broken_bonds_angstrom": {"Hf45–O225": 4.16, "Si177–O225": 2.98}}, {"eV_higher": 0.38, "net_spin_moment_mu_B": 0, "new_bonds_angstrom": {"Hf44–N262": 2.28, "Hf48–O250": 2.57, "Si169–N262": 1.75, "Si177–O243": 1.68, "O225–N262": 1.39, "N262–H263": 1.02}, "broken_bonds_angstrom": {"Hf45–O225": 4.04, "Si177–O225": 2.83}}], "r²SCAN": [{"eV_higher": 0.3, "net_spin_moment_mu_B": 0, "new_bonds_angstrom": {"Hf44–N262": 2.26, "Hf48–O250": 2.63, "O135–Si169": 1.85, "Si169–N262": 1.87, "Si177–O243": 1.67, "O225–N262": 1.41, "N262–H263": 1.03}, "broken_bonds_angstrom": {"Hf45–O225": 4.17, "Si177–O225": 2.95}}, {"eV_higher": 0.37, "net_spin_moment_mu_B": 0, "new_bonds_angstrom": {"Hf44–N262": 2.29, "Hf48–O250": 2.61, "Si169–N262": 1.75, "Si177–O243": 1.68, "O225–N262": 1.42, "N262–H263": 1.03}, "broken_bonds_angstrom": {"Hf45–O225": 4.06, "Si177–O225": 2.79}}, {"eV_higher": 0.41, "net_spin_moment_mu_B": 0, "new_bonds_angstrom": {"Hf44–N262": 2.21, "Hf48–O250": 2.39, "Si169–O225": 1.58, "Si169–N262": 1.76, "Si177–O243": 1.67, "O242–N262": 1.45, "N262–H263": 1.03}, "broken_bonds_angstrom": {"Hf45–O225": 4.46, "Si169–O242": 2.64, "Si177–O225": 3.07}}, {"eV_higher": 0.53, "net_spin_moment_mu_B": 0, "new_bonds_angstrom": {"Hf44–O225": 2.28, "Hf44–N262": 2.28, "Hf46–N262": 2.15, "Hf48–O250": 2.43, "Si169–N262": 1.7, "Si177–O243": 1.63, "O225–N262": 1.45, "O225–H263": 0.99}, "broken_bonds_angstrom": {"Hf42–O243": 3.27, "Hf45–O225": 4.17, "Hf46–O225": 3.08, "Si177–O225": 3.58}}, {"eV_higher": 0.82, "net_spin_moment_mu_B": 0, "new_bonds_angstrom": {"Hf44–N262": 2.29, "Hf46–N262": 2.15, "Hf49–O106": 2.17, "O137–O229": 1.49, "Si169–N262": 1.69, "N262–H263": 1.02}}, {"eV_higher": 1.03, "net_spin_moment_mu_B": 0, "new_bonds_angstrom": {"Hf44–N262": 2.15, "Hf46–N262": 2.2, "O103–N262": 1.5, "Si169–N262": 1.75, "O225–H263": 0.97}, "broken_bonds_angstrom": {"Hf45–O225": 3.09}}]}, "charge +1": {"r²SCAN": [{"eV_higher": 0.4, "net_spin_moment_mu_B": 1, "new_bonds_angstrom": {"Hf44–N262": 2.23, "Hf46–N262": 2.16, "Si169–N262": 1.69, "O225–H263": 0.97}, "broken_bonds_angstrom": {"Hf45–O225": 2.88}}]}, "charge 0": {"r²SCAN": [{"eV_higher": 0.75, "net_spin_moment_mu_B": 0, "new_bonds_angstrom": {"Hf44–N262": 2.07, "Hf46–N262": 2.05, "Hf49–O106": 2.48, "Si169–N262": 1.63, "O229–H263": 0.97}}, {"eV_higher": 0.83, "net_spin_moment_mu_B": 0, "new_bonds_angstrom": {"Hf44–N262": 2.12, "Hf46–N262": 2.09, "Si169–N262": 1.64, "O225–H263": 1.0}}]}}, "run_times": ["r²SCAN relaxation in our DFT code (261 atoms): 95 s on 16 vCPUs (AMD EPYC).", "search of the defect's forms with the learned potential PET-MAD, 4 runs (260 to 262 atoms): 335 to 429 s each on 16 vCPUs (AMD EPYC, Intel Xeon).", "r²SCAN single point with a search for lower states in our DFT code (261 atoms): 261 s on 16 vCPUs (AMD EPYC).", "r²SCAN rough single points on the proposed forms in our DFT code, 11 runs (260 to 262 atoms): 63 to 397 s each on 16 vCPUs (AMD EPYC, AMD EPYC 9755, Intel Xeon, Intel Xeon 6975P-C).", "r²SCAN relaxation in our DFT code, 84 runs (260 to 262 atoms): 14 to 57 s each on one H100.", "relaxations with a learned potential, and not DFT, 20 runs (260 to 262 atoms): 4 to 26 s each on one shared H100.", "r²SCAN single point with a search for lower states in our DFT code, 16 runs (260 to 262 atoms): 18 to 60 s each on one H100.", "HSE06 relaxation in our DFT code (261 atoms): 481 s on 32 vCPUs (AMD EPYC).", "HSE06 single point with a search for lower states in our DFT code (261 atoms): 63 s on one H200.", "HSE06 relaxation in our DFT code, 20 runs (260 to 262 atoms): 23 to 52 s each on one H100.", "HSE06 single point with a search for lower states in our DFT code, 14 runs (260 to 262 atoms): 53 to 141 s each on one H100.", "HISS single point with a search for lower states in our DFT code, 12 runs (260 to 262 atoms): 67 to 169 s each on one H100.", "HISS single point with a search for lower states in our DFT code (261 atoms): 75 s on one H200.", "TASK single point with a search for lower states in our DFT code, 12 runs (260 to 262 atoms): 18 to 35 s each on one H100.", "TASK single point with a search for lower states in our DFT code (261 atoms): 414 s on 16 vCPUs (AMD EPYC).", "r²SCAN displacements of hydrogen in our DFT code (262 atoms): 791 s on 16 vCPUs (AMD EPYC 9755)."]}